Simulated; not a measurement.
{"formula": "LiH", "space_group": "Fm-3m", "property": "relaxed structure and ground state", "method": {"name": "revPBE", "program": "dft", "in_general": "The crystal is relaxed with density functional theory in a plane-wave PAW code, using revPBE, a GGA functional, with spin. DFT starts from a learned potential's guess (PET-MAD or PET-OMat) where that lies near the starting structure, and from the starting structure too where the guess goes far. A few collinear magnetic orders are tried wherever a moment survives, and the relaxation keeps the starting symmetry unless such an order lowers it. All this is at 0 K, for perfectly ordered crystals, without zero-point energy, spin–orbit coupling, a Hubbard U or long-range dispersion forces."}, "values": {"volume_Å3_per_atom": 8.38, "density_g_per_cm3": 0.79, "formation_energy_eV_per_atom": -0.353, "band_gap_eV": 3.15, "least_direct_gap_eV": 3.15, "magnetic_order": "none"}, "structure": {"cell": {"a": 4.062}, "sites": [["Li", "4a", 0, 0, 0], ["H", "4b", 0.5, 0.5, 0.5]], "relaxed_in": "revPBE", "starting_structure": "a measured one, of the deuterated compound, from the Crystallography Open Database", "before_relaxation": {"space_group": "Fm-3m", "cell": {"a": 4.074}, "sites": [["Li", "4a", 0, 0, 0], ["H", "4b", 0.5, 0.5, 0.5]]}}, "measured": ["Measured at an unlisted temperature: a = 4.074 Å (Wu et al., Acta Crystallographica B, 2007; COD 2102764). That crystal had deuterium in place of hydrogen. The relaxed volume is 0.9% smaller."], "notes_on_the_results": {"notes": ["Relaxed LiH: space group Fm-3m, 2 atoms in the primitive cell, 8.38 Å³ per atom, 0.79 g/cm³", "Neighbours: Li has 6 H at 2.03 Å [LiH₆ octahedron]. H has 6 Li at 2.03 Å. The shortest Li–Li distance is 2.87 Å.", "Formation energy: −0.353 eV per atom, from bcc Li (space group Im-3m) and H₂ molecules.", "Magnetism: no moments survive from a start with parallel spins.", "Band gap (revPBE): 3.15 eV, direct, at X."]}, "run_times": {"this_calculation": ["revPBE single point, 2 runs (2 atoms): 1 s (8×8×8 k-mesh, spin-polarised) and 1 s (13×13×13 k-mesh) on 4 vCPUs (Intel Xeon).", "revPBE relaxation (2 atoms, 8×8×8 k-mesh, 4 steps): 1 s on 4 vCPUs (Intel Xeon).", "revPBE single point with band energies, 2 runs (2 atoms, 8×8×8 k-mesh): 1 s (bands at 3 k-points) and 1 s (bands at 109 k-points) on 4 vCPUs (Intel Xeon).", "Together these used 16 vCPU-seconds."]}}